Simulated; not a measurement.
{"formula": "Ti4Ir2Cu3", "space_group": "P-3m1", "property": "Bader charges", "method": {"name": "r²SCAN, with Bader's analysis of the density", "program": "our DFT code", "known_error": "In our tests on over 100 crystals, our DFT code's and VASP's mean charges of an element differed by 0.01 e in the median, and by about 0.3 e at most, in perchlorates, where our DFT code's match a calculation with all the electrons."}, "notes": ["Sites are numbered by element in the order of the structure's list, and are given only where an element's atoms differ by 0.05 e or more.", "A Bader charge is not an oxidation state: in a salt it's usually smaller, and in an alloy it also counts how the atoms share the space.", "Our own script averages the atoms' charges, and gives any maximum of the density on a bond between two like atoms of a non-metal or metalloid to those atoms.", "Electrons between the atoms, as in an electride, count as an atom's unless the density has a maximum there.", "The values leave out spin–orbit coupling.", "The remaining notes are on the crystal's structure and ground state.", "r²SCAN can give a metal moments that are too large, or that the real one lacks, and can choose the wrong order."], "caution": "The crystal's structure or ground state is in some doubt; see the notes after the results.", "structure": {"cell": {"a": 4.284, "c": 8.172}, "sites": [["Ti", "2c", 0, 0, 0.337], ["Ti", "2d", "1/3", "2/3", 0.1129], ["Ir", "2d", "1/3", "2/3", 0.7961], ["Cu", "1a", 0, 0, 0], ["Cu", "2d", "1/3", "2/3", 0.4676]], "relaxed_in": "r²SCAN", "starting_structure": "a calculated one from the Alexandria database"}, "values": {"mean_charges_e": {"Ti": 1.39, "Ir": -2.1, "Cu": -0.45}, "charges_of_unlike_sites_e": {"Ti1": 1.29, "Ti2": 1.48}, "mean_basin_volumes_Å3": {"Ti": 9.9, "Ir": 24.0, "Cu": 14.1}}, "ground_state": {"method": "r²SCAN", "program": "our DFT code", "energy_above_hull_meV_per_atom": 67, "magnetic_order": "antiferromagnetic"}, "notes_on_the_results": {"notes": ["The remaining notes are on the crystal's structure and ground state.", "The crystal's relaxation moved far from the starting structure.", "The crystal's relaxation began in space group C2/m with 9 atoms in the primitive cell, and ended within 0.03 Å of the higher symmetry of space group P-3m1."]}, "run_times": {"this_property": ["Our DFT code, r²SCAN single point with Bader charges (18 atoms, 384 k-points, spin-polarised): 82 s on 16 vCPUs (AMD EPYC)."]}}